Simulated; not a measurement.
{"formula": "MnH2Se2", "space_group": "C2/m", "property": "relaxed structure and formation energy", "method": {"name": "r²SCAN+rVV10", "program": "dft", "known_error": "On layered crystals in our tests, it missed measured formation enthalpies by 0.08 eV per atom and volumes by 1.9% on average. Its competing phases and elements may have used any of our builds. Put on one zero, their energies agreed within 0.13 meV per atom in nine of ten, but about one magnetic run in fifty ended in another state."}, "notes": ["The hull is built from a list of measured and predicted phases of these elements, in the same method. Most of those were relaxed by a learned potential and then loosely by DFT, which in a few left the potential's cell as it was.", "In our tests the cohesive energies of 22 transition metals missed by 0.4 eV per atom on average, and a compound carries its elements' errors in proportion.", "The formation energy leaves out zero-point energy, which matters with so much hydrogen.", "Our list of phases has no other structure of this formula, so none was compared.", "r²SCAN+rVV10 can give a metal moments that are too large, or that the real one lacks, and can choose the wrong order."], "caution": "Some of these results are doubtful; see the notes after them.", "values": {"formation_energy_eV_per_atom": -0.389, "energy_above_hull_meV_per_atom": 23, "cohesive_energy_eV_per_atom": 3.1, "band_gap_eV": 0.0, "states_at_fermi_level_per_eV_per_atom": 0.09, "unenhanced_sommerfeld_coefficient_mJ_per_K2_per_mol_of_atoms": 0.21, "density_g_per_cm3": 3.83, "volume_Å3_per_atom": 18.65, "magnetic_order": "ferromagnetic", "kind_of_order_is_decided_in_this_method": false, "net_moment_μB_per_formula_unit": 3.0, "dimensions_of_bonding": 2, "is_polar": false, "nearest_neighbours_Å": {"H–H": 0.75, "Mn–Se": 2.47}, "neighbours": {"Mn": "6 Se at 2.47 Å [MnSe₆ octahedron]", "H": "1 H at 0.75 Å", "Se": "3 Mn at 2.47 Å"}, "shortest_distances_of_other_pairs_Å": {"Mn–Mn": 3.53}, "lowest_mixture_of_other_formulas": [{"formula": "MnSe2", "space_group": "P-3m1", "share_of_atoms": 0.6, "formation_energy_eV_per_atom": -0.685, "structure_is_by_analogy": true}, {"formula": "H2", "space_group": "I4/mmm", "share_of_atoms": 0.4, "formation_energy_eV_per_atom": -0.004, "structure_is_from": "the Materials Project"}], "energy_above_that_mixture_meV_per_atom": 23}, "structure": {"cell": {"a": 6.112, "b": 3.532, "c": 8.641, "beta": 90.95}, "sites": [["Mn", "2a", 0, 0, 0], ["H", "4i", 0.0453, 0, 0.5294], ["Se", "4i", 0.3297, 0, 0.8378]], "relaxed_in": "r²SCAN+rVV10", "before_relaxation": {"source": "a calculated one from the Alexandria database", "space_group": "C2/m", "cell": {"a": 5.993, "b": 3.464, "c": 9.216, "beta": 92.88}, "sites": [["Mn", "2a", 0, 0, 0], ["H", "4i", 0.0404, 0, 0.5326], ["Se", "4i", 0.3215, 0, 0.8428]]}}, "notes_on_the_results": {"notes": ["DFT reaches this structure both by itself and after a learned potential has taken the relaxation's first steps. No distortion of lower symmetry was looked for, except any that an order of spins or orbitals brings, so the crystal may be unstable against one.", "The states at the Fermi level are averaged over about 0.1 eV. Its bands overlap so little that this average may be what gives it most of them, so they and the Sommerfeld coefficient are only rough.", "Through its 6 Se, Mn shares edges with 6 Mn.", "The strongest bonds, judged by their lengths, form layers and separate H₂ groups, and the shortest contact between those is H–H at 3.11 Å. That joins two of one kind of part, and not parts of different kinds.", "The formation energy is relative to antiferromagnetic δ-Mn (lower in r²SCAN+rVV10 than its usual form), H₂ molecules and trigonal Se.", "The MnSe₂ in the mixture lies 50 meV per atom below a measured form, which is in space group Pa-3 (COD 1010097).", "The magnetic order is undecided, since the lowest states are too close to rank with confidence.", "Any gap is under 0.05 eV, as the valence and conduction bands touch or nearly do.", "Its bands, in r²SCAN+rVV10, touch or overlap only slightly, and that functional can close a real gap."]}, "run_times": {"relaxation_and_ground_state": ["The learned potential PET-OMat, first guess at the structure, which DFT may not use (5 atoms): 7 s on 4 vCPUs (Intel Xeon).", "r²SCAN+rVV10 single point, 2 runs (5 atoms, 98 k-points, spin-polarised): 10 s each on 4 vCPUs (Intel Xeon).", "r²SCAN+rVV10 single point, 13 runs (spin-polarised, light settings): from 5 s (5 atoms, 576 k-points) to 30 s (20 atoms, 144 k-points) on 16 vCPUs, summing to 3.0 min.", "r²SCAN+rVV10 relaxation, 9 runs (spin-polarised): from 4 s (5 atoms, 192 k-points, 2 steps) to 63 s (20 atoms, 240 k-points, 4 steps) on 16 vCPUs, summing to 4.2 min.", "r²SCAN+rVV10 single point with band energies, 5 runs (5 atoms, 960 k-points, spin-polarised): from 18 s (bands at 20 k-points) to 45 s (bands at 1,109 k-points) on 16 vCPUs (Intel Xeon), summing to 2.3 min.", "Together these used 2.6 vCPU-hours."]}}